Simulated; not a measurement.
{"formula": "NbON", "space_group": "P2_1/c", "property": "self-trapping of a carrier as a small polaron", "of": {"carrier": "hole"}, "method": {"name": "r²SCAN supercell at one k-point, searched from several distortions in PBEsol, with the carrier's self-interaction avoided by taking its energy from an orbital of the distorted, neutral cell and its forces from a run with a twentieth of it, and corrected for the cell's size", "program": "VASP 6.6.1, with our DFT code for the permittivities, and pydefect 0.10.1 for the correction", "known_error": "In 34 cases in oxides and halides, of which only three were free holes, it agreed with measurement on whether a carrier traps itself."}, "notes": ["A starting distortion around a single atom was calculated for N, O and Nb.", "The remaining notes are on the crystal's structure and ground state.", "The gap in r²SCAN is typically 20 to 30% too narrow, by our tests."], "caution": "Some of these results are doubtful; see the notes after them.", "structure": {"cell": {"a": 4.982, "b": 5.04, "c": 5.197, "beta": 99.72}, "sites": [["Nb", "4e", 0.2074, 0.0483, 0.2804], ["O", "4e", 0.4394, 0.1782, 0.6503], ["N", "4e", 0.0547, 0.7451, 0.5253]], "relaxed_in": "r²SCAN", "starting_structure": "a measured one from the Crystallography Open Database"}, "values": {"trapping_energy_eV": 0.0}, "ground_state": {"method": "r²SCAN", "program": "our DFT code", "energy_above_hull_meV_per_atom": 0, "magnetic_order": "none"}, "notes_on_the_results": {"notes": ["The supercell has 96 atoms, and its images lie 10.4 Å apart. In that cell, at one mean-value k-point, away from Γ, VASP relaxed five starting distortions with PBEsol, and then with r²SCAN the lowest that stayed localised and the likeliest that didn't. In r²SCAN, at that k-point, the undistorted cell's highest filled orbital is 54% on N, 25% on Nb and 21% on O, counting only what lies within spheres about the atoms.", "No self-trapped hole was found. Held on and around one N (one with 4 Nb neighbours), it costs 0.00 eV more than a free hole at the valence-band top, and is on the verge of spreading out. So the trapping energy is given as 0, though that cost is within this method's error. A large polaron, wider than the cell, isn't ruled out."]}, "run_times": {"this_property": ["Our DFT code, r²SCAN single point (12 atoms, 80 k-points): 10 s on 4 vCPUs (Intel Xeon Platinum 8488C).", "Our DFT code, r²SCAN DFPT Γ-point phonons, permittivity and Born charges with their ground state (12 atoms, 120 k-points, further k-points of its own for the field's response): 26 s on 16 vCPUs (AMD EPYC).", "pydefect, finite-size charge corrections, 5 runs: 4 to 5 s each on 4 vCPUs (AMD EPYC), summing to 23 s."]}}